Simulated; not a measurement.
{"formula": "Gd3ScO", "space_group": "Pm-3m", "property": "orbital make-up of the electronic states", "method": {"name": "r²SCAN, with Löwdin's projections of the states", "program": "our DFT code", "known_error": "In our tests on 61 crystals, our DFT code and VASP agreed within 0.05 eV on a centre and 1 point on a share nine times in ten, but another choice of orbitals often changes a share by 10 to 60% of itself, and typically moves a centre by 0.1 eV, or by 0.3 for an early metal's d and 0.7 for a metal's p."}, "notes": ["Our DFT code projects the states on free atoms' orbitals, made orthogonal by Löwdin's method, and our own script averages over energy, so counts and shares are approximate.", "A shell's centre is the mean energy of the middle 80% of its filled states, over all its element's atoms, and its marks are the means around their 10% and 90% points. Its count includes its share of the bonds, so a formally empty shell has one too.", "What a shell has below the lowest energy that is counted, as in the 2s bands of N, O and F, is left out, so its count can be short.", "r²SCAN puts Gd's filled 4f states about 3 eV too high, and its empty ones too low.", "Energies are from the Fermi level, and states are counted down to −12 eV. A shell may have gaps between its marks, so its centre is a mean and needn't be a level. Weight in a distant band can pull a mark far out, and the centre too.", "Densities of states are of both spins, and are converged to about 5%, except beside narrow peaks and in dips. Those at the Fermi level are averaged over about 0.1 eV, so beside a steep edge they take in its tail.", "The rest of the states lies in shells that aren't named, such as most elements' outer s, or in no orbital, as between the atoms. Most metals' empty p shells aren't projected on, so their neighbours' counts and shares take in part of that weight.", "The d shells of Gd and Sc are wide enough to take in part of the neighbours' states, so their weight in the filled states and at the Fermi level can be too high.", "These states are calculated without spin–orbit coupling, which would split Gd 4f.", "The remaining notes are on the crystal's structure and ground state.", "r²SCAN can give a metal moments that are too large, or that the real one lacks, and can choose the wrong order."], "caution": "The crystal's structure or ground state is in some doubt; see the notes after the results.", "values": {"filled_shells": {"Gd 5d": {"electrons_per_atom": 2.2, "centre_eV": -1.35, "lower_mark_eV": -4.9, "upper_mark_eV": -0.2}, "Gd 4f": {"electrons_per_atom": 7.0, "centre_eV": -5.31, "lower_mark_eV": -5.5, "upper_mark_eV": -5.1}, "Sc 3d": {"electrons_per_atom": 1.6, "centre_eV": -0.74, "lower_mark_eV": -1.6, "upper_mark_eV": -0.1}, "O 2p": {"electrons_per_atom": 4.8, "centre_eV": -5.48, "lower_mark_eV": -6.2, "upper_mark_eV": -4.4}}, "states_at_the_fermi_level_per_eV_per_atom": 0.98, "mean_states_per_eV_per_atom_in_ranges_from_the_fermi_level": {"−1.5 to 0 eV": 0.9, "−0.3 to 0 eV": 0.89, "0 to 0.3 eV": 0.89, "0 to 1.5 eV": 1.07}, "shares_at_the_fermi_level_percent": {"Gd 5d": 56, "Sc 3d": 27, "Gd 4f": 3, "O 2p": 1, "the rest": 12}, "states_at_the_fermi_level_per_eV_per_atom_of_its_element": {"Gd 5d": 0.91, "Gd 4f": 0.053, "Sc 3d": 1.33, "O 2p": 0.053}}, "structure": {"cell": {"a": 4.921}, "sites": [["Gd", "3c", 0, 0.5, 0.5], ["Sc", "1a", 0, 0, 0], ["O", "1b", 0.5, 0.5, 0.5]], "relaxed_in": "r²SCAN", "starting_structure": "a calculated one from the Alexandria database"}, "ground_state": {"method": "r²SCAN", "program": "our DFT code", "energy_above_hull_meV_per_atom": 116, "magnetic_order": "antiferromagnetic"}, "notes_on_the_results": {"notes": ["Within 1.5 eV of the Fermi level the density of states, per eV and atom and averaged over about 0.1 eV, is highest (1.90) at the upper end of that range. Within 1.5 eV of the Fermi level it is lowest (0.44) at the lower end of that range.", "The remaining notes are on the crystal's structure and ground state.", "In its magnetic order, a distortion strains the crystal by up to 0.6% and shifts atoms by up to 0.06 Å, which is averaged out in the structure that is given."]}, "run_times": {"this_property": ["Our DFT code, r²SCAN single point with density of states (10 atoms, 196 k-points, 1,372-point k-mesh for the density of states, spin-polarised): 95 s on 16 vCPUs (AMD EPYC)."]}}